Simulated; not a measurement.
{"formula": "Ba2CaSn2Sb4", "space_group": "C2/m", "property": "band gap", "method": {"name": "HSE06, without phonons or spin–orbit coupling, but for the values that name the coupling", "program": "dft", "known_error": "In our tests HSE06 closed several narrow gaps, of up to 0.3 eV, and an optical one of 0.75 eV. A zero can also be false where the real crystal has a lower symmetry."}, "values": {"band_gap_eV": 0.0, "band_gap_with_spin_orbit_eV": 0.0}, "structure": {"cell": {"a": 16.327, "b": 5.366, "c": 7.294, "beta": 107.86}, "sites": [["Ba", "4i", 0.1373, 0, 0.6048], ["Ca", "2a", 0, 0, 0], ["Sn", "4i", 0.3409, 0, 0.9741], ["Sb", "4i", 0.2069, 0, 0.1929], ["Sb", "4i", 0.4963, 0, 0.7124]], "relaxed_in": "r²SCAN+rVV10", "starting_structure": "a calculated one from the Alexandria database"}, "ground_state": {"method": "r²SCAN+rVV10", "program": "dft", "energy_above_hull_meV_per_atom": 56, "band_gap_eV": 0.0, "band_gap_with_spin_orbit_eV": 0.0, "magnetic_order": "none"}, "notes_on_the_results": {"notes": ["When HSE06 is made self-consistent with spin–orbit coupling, there is still no gap."]}, "run_times": {"this_property": ["HSE06 single point with band energies (9 atoms, 60 k-points, bands at 8 k-points): 30 s on 16 vCPUs (AMD EPYC).", "r²SCAN+SOC single point with band energies (9 atoms, 100 k-points, with a search for the band edges over many further k-points): 16 s on 16 vCPUs (AMD EPYC).", "HSE06+SOC single point with band energies (9 atoms, 60 k-points, bands at 3 k-points): 2.7 min on 32 vCPUs (AMD EPYC).", "r²SCAN single point (9 atoms, 36 k-points): 9 s on 4 vCPUs (AMD EPYC).", "r²SCAN single point (9 atoms, 315 k-points): 15 s on 16 vCPUs (AMD EPYC).", "r²SCAN single point with band energies (9 atoms, 160 k-points, bands at 216 k-points): 20 s on 16 vCPUs (AMD EPYC).", "Together these used 1.8 vCPU-hours."]}}